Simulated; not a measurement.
{"material": "amorphous Al₆₉Si₃₁ oxide", "family": "silicate glasses and oxynitrides", "design": {"base": "Al", "second": "Si", "second_percent": 31, "third": null, "third_percent": 0, "fourth": null, "fourth_percent": 0, "nitrogen": 0}, "nominal_atomic_percent": {"Al": 25.99, "O": 62.34, "Si": 11.68}, "method": "One cell of this glass, which learned potentials quenched from the melt and DFT then relaxed. One cell's values scatter about the glass's. Springs kept the hot anions from pairing. So fast a quench leaves more disorder than a real glass has, and the composition may really crystallise or unmix. VASP then calculated the cells in r²SCAN+rVV10 at one k-point, without spin. A cell counts as relaxed if no force is over 0.15 eV/Å. A learned potential proposes how the ions follow a strain or a field, and directions in which it slides are pinned. That can leave one cell's modulus a fifth too high. The moduli are Voigt's averages, an upper bound. Neighbours are counted within 1.32 times the cation's usual distance to its three nearest anions, and their means are over the cations. The mean bond length averages each kind of bond's median. The formation energy is from the elements' crystals and molecules, whose runs had their own cutoff and k-meshes, with no correction. The electrons' responses are plain r²SCAN's. The spectrum is of independent electrons on a finer mesh, with the empty bands raised by HSE06's shift. Tauc's line is fitted where α is 30,000 to 200,000 per cm, and no gap is given where it ends well below the cells' lowest transitions. The index is at 633 nm, from ε∞ in a finite field, with that spectrum's dispersion.", "check_against_measurements": {"summary": "Against measurements on dense films and bulk glasses of oxides and oxynitrides, this method's mean error, and its root-mean-square error in a change, were: density 1% low and 5% (45 cases); Young's modulus 18% low and 21% (29 cases); index 1% high and 3% (34 cases); dielectric constant κ 3% low and 37% (76 cases); Tauc gap 13% low and 23% (31 cases, and 1 with no value). Over amorphous materials of all sorts, they were 1% high and 2% for 50 bond lengths, and 1% high and 13% for 53 coordination numbers. No formation energy or thermal conductivity was compared.", "properties": {"density": {"bar": "met", "least_change_taken_as_resolved": "12%"}, "Young's modulus": {"bar": "missed, with an error in a change of 21% (23% among films), against a bar of 11% and 64% for predicting no change", "least_change_taken_as_resolved": "26%"}, "refractive index": {"bar": "missed, with an error in a change of 4.1% among films, against a bar of 3.5% and 19% for predicting no change", "least_change_taken_as_resolved": "7%"}, "dielectric constant κ": {"bar": "missed, with an error in a change of 37% (45% among films), against a bar of 15% and 90% for predicting no change", "least_change_taken_as_resolved": "57%"}, "Tauc gap": {"bar": "missed, with an error in a change of 23%, against a bar of 9% and 39% for predicting no change", "least_change_taken_as_resolved": "26%"}, "mean bond length": {"bar": "missed, with an error in a change of 2.7% among films, against a bar of 2% and 22% for predicting no change", "least_change_taken_as_resolved": "4%"}, "mean coordination number": {"bar": "missed, with an error in a change of 13% (15% among films), against a bar of 10% and 69% for predicting no change", "least_change_taken_as_resolved": "17%"}}}, "atoms_in_the_cell": {"Al": 26, "O": 61, "Si": 11}, "density_g_per_cm3": 2.855, "youngs_modulus_gpa": 104.571, "mean_coordination": 4.378, "mean_bond_length_angstrom": 1.754, "formation_energy_ev_per_atom": -3.105, "bulk_modulus_gpa": 81.35, "shear_modulus_gpa": 40.665, "failures": [], "structure_from_the_learned_potential": {"cubic_cell_side_angstrom": 10.507, "positions_angstrom": {"Al": [[3.671, 5.813, 0.954], [6.74, 7.083, 0.083], [7.485, 1.168, 5.75], [1.672, 9.919, 8.432], [3.81, 5.3, 7.024], [6.988, 9.272, 7.304], [2.568, 10.028, 3.562], [3.38, 4.635, 4.31], [6.216, 4.112, 6.475], [4.075, 8.465, 7.703], [0.447, 1.047, 5.725], [9.738, 8.099, 9.792], [9.772, 1.812, 1.761], [8.107, 5.622, 8.735], [9.092, 4.9, 6.195], [1.852, 3.076, 0.003], [1.194, 5.283, 2.155], [10.109, 3.221, 9.092], [5.868, 10.239, 9.825], [8.739, 4.637, 1.007], [3.463, 1.592, 4.924], [4.118, 3.162, 2.089], [1.387, 4.074, 7.217], [4.992, 8.655, 1.531], [7.606, 9.991, 1.557], [5.216, 6.863, 5.209]], "O": [[4.261, 0.248, 4.036], [8.234, 7.275, 9.3], [6.897, 0.784, 0.467], [3.159, 2.13, 0.851], [0.727, 0.365, 7.303], [6.225, 9.385, 2.628], [5.725, 2.603, 1.933], [5.334, 8.661, 5.057], [9.405, 8.173, 1.048], [4.979, 4.928, 5.503], [6.898, 6.481, 4.874], [5.035, 4.234, 7.938], [4.146, 1.971, 6.468], [9.961, 5.591, 1.969], [3.594, 2.885, 3.803], [3.569, 10.116, 7.317], [9.187, 0.72, 6.211], [2.306, 5.581, 8.062], [6.583, 3.166, 9.942], [6.729, 8.881, 0.342], [8.804, 7.618, 3.535], [4.399, 10.054, 0.516], [3.101, 6.891, 10.191], [6.151, 0.258, 6.685], [6.452, 5.663, 9.523], [0.162, 2.649, 0.45], [2.347, 8.241, 8.248], [9.371, 4.201, 4.641], [9.404, 1.719, 8.699], [1.946, 4.639, 0.761], [3.55, 6.534, 4.413], [7.595, 5.024, 7.187], [7.12, 2.795, 5.982], [0.756, 2.804, 5.748], [3.73, 8.6, 2.741], [3.892, 4.868, 2.504], [8.262, 2.977, 1.446], [8.093, 10.075, 8.351], [2.644, 4.43, 6.01], [4.476, 6.957, 6.918], [9.392, 6.578, 5.906], [7.878, 8.651, 5.974], [1.387, 4.483, 3.706], [2.212, 0.328, 9.789], [0.448, 6.887, 9.52], [10.153, 4.371, 7.514], [5.122, 1.055, 8.911], [1.432, 3.168, 8.788], [2.16, 0.067, 1.966], [1.785, 8.589, 4.235], [9.04, 4.54, 9.804], [10.393, 9.539, 8.983], [1.906, 0.703, 4.77], [2.053, 6.76, 2.235], [9.058, 0.28, 1.901], [5.186, 6.983, 1.04], [4.349, 4.394, 0.036], [6.932, 0.455, 4.287], [7.77, 6.158, 1.347], [5.649, 8.868, 8.479], [10.485, 2.253, 3.293]], "Si": [[0.232, 3.462, 4.313], [9.029, 7.017, 2.082], [1.974, 6.821, 9.087], [4.728, 0.794, 7.389], [9.553, 0.279, 8.009], [6.816, 2.364, 0.828], [2.982, 0.445, 0.663], [8.241, 7.349, 5.102], [5.716, 9.93, 4.128], [5.526, 4.307, 9.504], [2.713, 7.554, 3.463]]}}, "structure_relaxed_by_dft": {"cubic_cell_side_angstrom": 10.493, "positions_angstrom": {"Al": [[3.669, 5.806, 0.952], [6.722, 7.071, 0.08], [7.48, 1.165, 5.745], [1.684, 9.905, 8.41], [3.807, 5.283, 7.013], [6.98, 9.262, 7.311], [2.564, 10.012, 3.561], [3.381, 4.631, 4.3], [6.217, 4.114, 6.456], [4.067, 8.448, 7.68], [0.445, 1.043, 5.719], [9.719, 8.095, 9.772], [9.768, 1.806, 1.748], [8.091, 5.616, 8.727], [9.097, 4.919, 6.187], [1.858, 3.069, 10.489], [1.193, 5.274, 2.147], [10.097, 3.225, 9.083], [5.846, 10.226, 9.821], [8.727, 4.624, 1.013], [3.451, 1.596, 4.917], [4.112, 3.162, 2.084], [1.391, 4.059, 7.208], [4.99, 8.637, 1.533], [7.602, 9.962, 1.55], [5.208, 6.85, 5.204]], "O": [[4.258, 0.251, 4.037], [8.211, 7.27, 9.282], [6.886, 0.772, 0.467], [3.157, 2.125, 0.856], [0.734, 0.369, 7.294], [6.221, 9.357, 2.633], [5.716, 2.595, 1.934], [5.312, 8.647, 5.069], [9.38, 8.167, 1.038], [4.974, 4.923, 5.491], [6.889, 6.476, 4.849], [5.038, 4.218, 7.918], [4.129, 1.974, 6.463], [9.947, 5.586, 1.969], [3.584, 2.882, 3.792], [3.555, 10.103, 7.314], [9.178, 0.719, 6.201], [2.311, 5.562, 8.059], [6.578, 3.15, 9.924], [6.701, 8.863, 0.347], [8.785, 7.629, 3.523], [4.391, 10.041, 0.533], [3.092, 6.888, 10.183], [6.144, 0.263, 6.69], [6.438, 5.648, 9.51], [0.167, 2.651, 0.445], [2.342, 8.222, 8.224], [9.363, 4.208, 4.638], [9.388, 1.727, 8.688], [1.948, 4.63, 0.756], [3.549, 6.524, 4.405], [7.591, 5.032, 7.169], [7.1, 2.79, 5.956], [0.757, 2.801, 5.742], [3.724, 8.594, 2.743], [3.896, 4.867, 2.5], [8.255, 2.964, 1.443], [8.091, 10.055, 8.355], [2.638, 4.423, 5.996], [4.481, 6.936, 6.916], [9.398, 6.591, 5.883], [7.852, 8.643, 5.973], [1.392, 4.484, 3.701], [2.212, 0.327, 9.774], [0.44, 6.875, 9.508], [10.147, 4.376, 7.506], [5.104, 1.061, 8.912], [1.437, 3.153, 8.773], [2.14, 0.065, 1.968], [1.775, 8.577, 4.238], [9.021, 4.535, 9.793], [10.393, 9.529, 8.975], [1.904, 0.702, 4.764], [2.05, 6.754, 2.226], [9.055, 0.273, 1.872], [5.175, 6.964, 1.041], [4.338, 4.381, 0.035], [6.932, 0.441, 4.287], [7.755, 6.148, 1.342], [5.633, 8.859, 8.473], [10.471, 2.259, 3.278]], "Si": [[0.236, 3.461, 4.305], [9.013, 7.009, 2.077], [1.968, 6.81, 9.072], [4.716, 0.8, 7.385], [9.55, 0.28, 8.008], [6.811, 2.352, 0.831], [2.972, 0.442, 0.667], [8.231, 7.353, 5.086], [5.709, 9.909, 4.13], [5.517, 4.29, 9.488], [2.704, 7.542, 3.461]]}}, "run_times": ["melt and quench on the learned potential PET-MAD-S 1.6, 6 runs (98 to 101 atoms): 2,888 to 3,543 s each on 4 vCPUs (Intel Xeon).", "r²SCAN+rVV10 relaxation in VASP, 6 runs (98 to 101 atoms): 196 to 472 s each on 16 vCPUs (AMD EPYC, Intel Xeon).", "r²SCAN response to a field in VASP, 4 runs (98 to 101 atoms): 432 to 685 s each on 16 vCPUs (AMD EPYC, Intel Xeon).", "r²SCAN+rVV10 force constants in VASP, 4 runs (98 to 101 atoms): 333 to 536 s each on 16 vCPUs (AMD EPYC, Intel Xeon).", "r²SCAN+rVV10 elastic constants in VASP, 5 runs (98 to 101 atoms): 475 to 720 s each on 16 vCPUs (AMD EPYC, Intel Xeon).", "HSE06 levels in VASP, 4 runs (98 to 101 atoms): 95 to 150 s each on 16 vCPUs (AMD EPYC, Intel Xeon).", "r²SCAN optical spectrum in VASP, 4 runs (98 to 101 atoms): 277 to 398 s each on 16 vCPUs (Intel Xeon).", "r²SCAN response to a field in VASP (again, by damped steps, as the Born charges had missed their sum rule) (101 atoms): 939 s on 16 vCPUs (Intel Xeon).", "r²SCAN+rVV10 elastic constants in VASP, with no result: 821 s on 16 vCPUs (AMD EPYC)."]}